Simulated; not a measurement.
{"formula": "Ni2Ir", "space_group": "C2/m", "property": "Bader charges", "method": {"name": "r²SCAN, with Bader's analysis of the density", "program": "our DFT code", "known_error": "In our tests on over 100 crystals, our DFT code's and VASP's mean charges of an element differed by 0.01 e in the median, and by about 0.3 e at most, in perchlorates, where our DFT code's match a calculation with all the electrons."}, "notes": ["A Bader charge is not an oxidation state: in a salt it's usually smaller, and in an alloy it also counts how the atoms share the space.", "Our own script averages the atoms' charges, and gives any maximum of the density on a bond between two like atoms of a non-metal or metalloid to those atoms.", "Electrons between the atoms, as in an electride, count as an atom's unless the density has a maximum there.", "The values leave out spin–orbit coupling.", "The remaining notes are on the crystal's structure and ground state.", "r²SCAN can give a metal moments that are too large, or that the real one lacks, and can choose the wrong order."], "structure": {"cell": {"a": 12.572, "b": 2.617, "c": 4.401, "beta": 96.4}, "sites": [["Ni", "4i", 0.0852, 0, 0.3618], ["Ni", "4i", 0.251, 0, 0.7466], ["Ir", "4i", 0.4128, 0, 0.144]], "relaxed_in": "r²SCAN", "starting_structure": "a calculated one from the Alexandria database"}, "values": {"mean_charges_e": {"Ni": 0.19, "Ir": -0.38}, "mean_basin_volumes_Å3": {"Ni": 10.2, "Ir": 15.6}}, "ground_state": {"method": "r²SCAN", "program": "our DFT code", "energy_above_hull_meV_per_atom": 59, "magnetic_order": "ferromagnetic"}, "notes_on_the_results": {"notes": ["The remaining notes are on the crystal's structure and ground state.", "Another structure of this formula, one from Alexandria in space group Cmcm, lies 12 meV per atom below the crystal."]}, "run_times": {"this_property": ["Our DFT code, r²SCAN single point with Bader charges (6 atoms, 1,280 k-points, spin-polarised): 49 s on 16 vCPUs (AMD EPYC)."]}}